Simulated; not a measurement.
{"formula": "MgIr2In4", "space_group": "R-3m", "property": "plasma frequency and Fermi velocity", "method": {"name": "r²SCAN", "program": "The DFT code and BoltzTraP2 26.3.1", "known_error": "In our tests on 28 metals, its plasma frequencies missed the measured ones by 13% in the median and were mostly too high, most of all in the magnets Fe and FeSn, at 1.7 and 2.6 times the measured."}, "notes": ["BoltzTraP2 interpolated the bands from 1008 irreducible k-points. The sums over the Fermi surface are at 300 K, without spin–orbit coupling. The plasma frequency is Drude's, unscreened. All electrons are taken to have one mean free path λ, which isn't calculated. Correlations that make electrons heavier are left out."], "structure": {"cell": {"a": 4.508, "c": 26.961}, "sites": [["Mg", "3a", 0, 0, 0], ["Ir", "6c", 0, 0, 0.0968], ["In", "6c", 0, 0, 0.1996], ["In", "6c", 0, 0, 0.4026]], "relaxed_in": "r²SCAN", "starting_structure": "a calculated one from the Alexandria database"}, "values": {"plasma_frequency_eV": 4.82, "rms_fermi_velocity_1e5_m_per_s": 6.79, "resistivity_times_mean_free_path_1e-16_ohm_m2": 15.4, "lowest_plasma_frequency_eV": 3.82, "highest_plasma_frequency_eV": 5.25, "resistivity_times_mean_free_path_along_best_axis_1e-16_ohm_m2": 13.8, "resistivity_times_mean_free_path_along_worst_axis_1e-16_ohm_m2": 20.0}, "ground_state": {"method": "r²SCAN", "program": "dft", "energy_above_hull_meV_per_atom": 77, "magnetic_order": "none"}, "notes_on_the_results": {"notes": ["The plasma frequency is 5.25 eV in the ab plane and 3.82 along c, with a root mean square of 4.82. On their own k-mesh, these sums have 0.44 states per eV and atom at the Fermi level.", "The resistivity times λ is 13.8 × 10⁻¹⁶ Ω m² in the ab plane and 20.0 along c, with a harmonic mean of 15.4."]}, "run_times": {"this_property": ["r²SCAN single point with band energies, 2 runs (7 atoms, 338 k-points): 14 s (bands at 58 k-points) and 20 s (bands at 144 k-points) on 4 vCPUs.", "r²SCAN single point with band energies, 5 runs (7 atoms, 338 k-points): from 11 s (bands at 396 k-points) to 18 s (bands at 1,008 k-points) on 16 vCPUs (AMD EPYC), summing to 64 s.", "BoltzTraP2, band interpolation and Boltzmann transport, 4 runs (7 atoms, 5 bands): from 8 s (396 irreducible k-points) to 17 s (1,008 irreducible k-points) on 4 vCPUs (AMD EPYC), summing to 43 s.", "Together these used 22 vCPU-minutes."]}}